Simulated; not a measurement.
{"formula": "Zn2GeF8", "space_group": "C2/m", "property": "orbital make-up of the electronic states", "method": {"name": "r²SCAN, with Löwdin's projections of the states", "program": "our DFT code", "known_error": "In our tests on 61 crystals, our DFT code and VASP agreed within 0.05 eV on a centre and 1 point on a share nine times in ten, but another choice of orbitals often changes a share by 10 to 60% of itself, and typically moves a centre by 0.1 eV, or by 0.3 for an early metal's d and 0.7 for a metal's p."}, "notes": ["Our DFT code projects the states on free atoms' orbitals, made orthogonal by Löwdin's method, and our own script averages over energy, so counts and shares are approximate.", "A shell's centre is the mean energy of the middle 80% of its filled states, over all its element's atoms, and its marks are the means around their 10% and 90% points. Its count includes its share of the bonds, so a formally empty shell has one too.", "What a shell has below the lowest energy that is counted, as in the 2s bands of N, O and F, is left out, so its count can be short.", "In our tests against measurement (in arXiv:1505.05245 and arXiv:2007.11150), r²SCAN put the d states of Zn and Cd 1.6 to 3.2 eV too high.", "Energies are from the valence-band top, and states are counted down to −12 eV, or −17 for Zn 3d and Ge 4s. A shell may have gaps between its marks, so its centre is a mean and needn't be a level. Weight in a distant band can pull a mark far out, and the centre too.", "The shares of the highest filled and the lowest empty state are means over any states that are degenerate with them. Those within 0.3 eV can differ, since a flatter band nearby can outweigh that state.", "The remaining notes are on the crystal's structure and ground state.", "The gap of a halide in r²SCAN is typically 25 to 35% too narrow, by our tests."], "caution": "Some of these results are doubtful; see the notes after them.", "values": {"filled_shells": {"Zn 3d": {"electrons_per_atom": 10.0, "centre_eV": -2.82, "lower_mark_eV": -4.3, "upper_mark_eV": -0.8}, "Ge 4s": {"electrons_per_atom": 0.5, "centre_eV": -7.89, "lower_mark_eV": -8.0, "upper_mark_eV": -6.1}, "Ge 4p": {"electrons_per_atom": 0.7, "centre_eV": -4.87, "lower_mark_eV": -5.7, "upper_mark_eV": -2.4}, "F 2p": {"electrons_per_atom": 5.7, "centre_eV": -2.53, "lower_mark_eV": -5.2, "upper_mark_eV": -0.8}}, "shares_within_0.3_eV_of_the_valence_band_top_percent": {"F 2p": 64, "Zn 3d": 35, "the rest": 1}, "shares_within_0.3_eV_of_the_conduction_band_bottom_percent": {"Ge 4s": 22, "F 2p": 9, "the rest": 68}, "shares_of_the_highest_filled_state_percent": {"F 2p": 64, "Zn 3d": 36, "the rest": 1}, "shares_of_the_lowest_empty_state_percent": {"Ge 4s": 22, "F 2p": 7, "the rest": 71}}, "structure": {"cell": {"a": 8.918, "b": 6.625, "c": 4.235, "beta": 90.51}, "sites": [["Zn", "4i", 0.3775, 0, 0.7498], ["Ge", "2a", 0, 0, 0], ["F", "4i", 0.1582, 0, 0.737], ["F", "4i", 0.3986, 0, 0.2568], ["F", "8j", 0.0961, 0.1926, 0.223]], "relaxed_in": "r²SCAN", "starting_structure": "a calculated one from the Alexandria database"}, "ground_state": {"method": "r²SCAN", "program": "our DFT code", "energy_above_hull_meV_per_atom": 64, "magnetic_order": "none"}, "notes_on_the_results": {"notes": ["The rest of the states lies in shells that aren't named, such as most elements' outer s, or in no orbital, as between the atoms. At the conduction-band bottom it is so large that the named shells are a poor description. Most metals' empty p shells aren't projected on, so their neighbours' counts and shares take in part of that weight."]}, "run_times": {"this_property": ["Our DFT code, r²SCAN single point with density of states (11 atoms, 150 k-points, 1,573-point k-mesh for the density of states): 16 s on 16 vCPUs (AMD EPYC)."]}}